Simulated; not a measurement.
{"formula": "Tl2V3Br8", "space_group": "C2/m", "property": "band gap", "method": {"name": "HSE06, without phonons or spin–orbit coupling, but for the values that name the coupling", "program": "dft", "known_error": "In our tests on 44 magnetic insulators of 3d metals, HSE06 missed the measured gap, mostly an edge of absorption, by 0.7 eV on average, and was usually too wide."}, "notes": ["Excitations within a partly filled d shell can absorb light far below this gap.", "That is with the moments along c, and is only an estimate, since a magnet's band edges may be other states in the two methods.", "Coordinates of k are in the reciprocal axes of the conventional cell.", "The remaining notes are on the crystal's structure and ground state.", "r²SCAN+U+rVV10 can choose the wrong magnetic order, or give one to a crystal that really has none."], "caution": "The crystal's structure or ground state is in some doubt; see the notes after the results.", "values": {"band_gap_eV": 3.39, "gap_type": "direct", "valence_top_at": "zone-boundary point k = (0.5, 0.5, −0.5)", "conduction_bottom_at": "zone-boundary point k = (0.5, 0.5, −0.5)", "least_direct_gap_eV": 3.39, "band_gap_with_spin_orbit_eV": 3.24, "sizes_of_the_largest_moments_within_atomic_spheres_μB": {"V": 2.58}}, "structure": {"cell": {"a": 15.881, "b": 7.701, "c": 6.784, "beta": 106.47}, "sites": [["Tl", "4i", 0.2604, 0, 0.8337], ["V", "2a", 0, 0, 0], ["V", "4h", 0, 0.2538, 0.5], ["Br", "4i", 0.0971, 0, 0.3935], ["Br", "4i", 0.3954, 0, 0.5613], ["Br", "8j", 0.0946, 0.2412, 0.8898]], "relaxed_in": "r²SCAN+U+rVV10 (U = 1 eV on V)", "starting_structure": "a calculated one from the Alexandria database"}, "ground_state": {"method": "r²SCAN+U+rVV10", "program": "dft", "energy_above_hull_meV_per_atom": 58, "band_gap_eV": 2.55, "band_gap_with_spin_orbit_eV": 2.4, "magnetic_order": "ferrimagnetic", "kind_of_order_is_decided_in_this_method": false}, "notes_on_the_results": {"notes": ["Both edges belong to the majority spin.", "The valence bands are as high at a point near k = (1.04, 0.41, −0.39), to within 0.01 eV.", "The gap with spin–orbit coupling is HSE06's, less the 0.15 eV that the coupling takes from the gap in r²SCAN+U+rVV10 on this structure.", "The remaining notes are on the crystal's structure and ground state.", "The magnetic order is undecided, since the lowest states are too close to rank with confidence.", "The gap depends on the order: in r²SCAN+U+rVV10 and on the same k-points, another state, with opposed spins and no net moment, has a gap that is 0.08 eV narrower.", "In its magnetic order, a distortion shifts atoms by up to 0.01 Å, which is averaged out in the structure that is given."]}, "run_times": {"this_property": ["HSE06 single point with band energies (13 atoms, 24 k-points, bands at 7 k-points, spin-polarised): 2.8 min on 16 vCPUs (Intel Xeon)."]}}